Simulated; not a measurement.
{"material": "amorphous Ge₀.₈Ta₀.₂O₂.₁ on 4H-SiC", "family": "amorphous insulators on GaN and silicon carbide", "design": {"channel": "4H-SiC", "host": "Ge", "guest": "Ta", "share": 0.2, "nitrogen": 0}, "what": "one periodic stack of amorphous Ge₀.₈Ta₀.₂O₂.₁ and 4H-SiC(0001), with two interfaces", "formula": "Ta6C120Ge24H24O75Si120", "method": "Quenched from the melt with the learned potential PET-MAD, and partly relaxed in r²SCAN with the channel's inner planes held. The barriers use this stack's line-up, HSE06 edges for the channel, and dielectric-dependent PBE0 edges for the vibrating glass. The channel is two mirrored halves, whose backs are capped with hydrogen and face each other across a gap.", "check_against_measurements": {"summary": "Barriers for holes were compared with 18 photoemission values from three groups, mostly of simple oxides on GaN. A change of insulator within one group's values was 0.63 eV off, against 1.03 eV for predicting no change, but among the metal oxides alone it was hardly better than predicting no change. Barriers for electrons failed the same check (1.6 eV off, no better than no change), and oxynitrides, the interface's own dipole and the other properties are unchecked.", "properties": {"barrier for holes": {"bar": "missed, with an error in a change of 0.63 eV, where 0.5 was allowed and predicting no change gives 1.03", "least_change_taken_as_resolved": "0.65 eV"}}, "failed": {"barrier for electrons": "an error in a change of 1.63 eV, against a bar of 0.50 and 1.60 for predicting no change"}}, "known_limit": "Against 12 measured cases on GaN and SiC, ten of this method's conduction edges were within about 0.8 eV, as often high as low. MgO's was about 3 eV too low, and that of an oxide of Al and Ti 1.5 eV too high. So a change in the barrier for electrons between insulators was no better than predicting none.", "caveats": ["By our own rule, a cell is partly crystallised if its cations' strongest Bragg peak is over half a perfect crystal's. Glassy ones have 0.15 to 0.4 of it, and some lie between.", "The hybrid's gaps of these glasses can miss those of real films by about 2 eV either way. Silica's is 9.9 eV against a measured 8.9 (Afanas'ev and Stesmans, 2000), and MgO's barriers on GaN are 2.3 eV for holes and 0.1 for electrons, against a measured 1.2 and 2.8 (Supardan and colleagues, 2019)."], "quench_ps": 13.8, "partly_crystallised": false, "strongest_bragg_peak_of_the_cations": 0.243, "barriers_ev": {"electrons": -0.202, "holes": 3.809}, "r2scan_gap_at_one_k_point_ev": 1.489, "largest_force_left_ev_angstrom": 0.063, "structure_from_learned_potential": {"lattice_angstrom": [[9.228, 5.328, 0.0], [-9.228, 5.328, 0.0], [0.0, 0.0, 45.524]], "sites_fractional": [["Si", 0.0003, 0.5026, 0.6016], ["Si", 0.1667, 0.8351, 0.6015], ["Si", 0.0027, 0.0003, 0.6013], ["Si", 0.1607, 0.3271, 0.6042], ["Si", 0.3312, 0.6684, 0.6031], ["Si", 0.3409, 0.172, 0.6023], ["Si", 0.4988, 0.5035, 0.6014], ["Si", 0.6707, 0.838, 0.6014], ["Si", 0.5026, 0.0071, 0.6027], ["Si", 0.6715, 0.3361, 0.5989], ["Si", 0.8262, 0.6629, 0.6035], ["Si", 0.8288, 0.1647, 0.6008], ["C", 0.1674, 0.6687, 0.5876], ["C", 0.334, 0.0022, 0.5885], ["C", 0.1703, 0.1681, 0.5887], ["C", 0.3277, 0.4983, 0.5898], ["C", 0.5, 0.8358, 0.5897], ["C", 0.5028, 0.3382, 0.5873], ["C", 0.6659, 0.6691, 0.5879], ["C", 0.8367, 0.0024, 0.5873], ["C", 0.6662, 0.1667, 0.5863], ["C", 0.8362, 0.5045, 0.5875], ["C", 0.9965, 0.8303, 0.5891], ["C", 0.9984, 0.3331, 0.5891], ["Si", 0.167, 0.667, 0.5466], ["Si", 0.3336, 0.0004, 0.5469], ["Si", 0.1676, 0.1673, 0.547], ["Si", 0.3316, 0.4993, 0.5475], ["Si", 0.4996, 0.8338, 0.5474], ["Si", 0.5, 0.3341, 0.5464], ["Si", 0.6669, 0.6671, 0.5467], ["Si", 0.8339, 0.0003, 0.5464], ["Si", 0.6664, 0.1661, 0.5459], ["Si", 0.8342, 0.5015, 0.5464], ["Si", 0.9988, 0.8321, 0.5471], ["Si", 0.9999, 0.3334, 0.5471], ["C", 0.1667, 0.5, 0.533], ["C", 0.3333, 0.8333, 0.533], ["C", 0.1667, 1.0, 0.533], ["C", 0.3333, 0.3333, 0.533], ["C", 0.5, 0.6667, 0.533], ["C", 0.5, 0.1667, 0.533], ["C", 0.6667, 0.5, 0.533], ["C", 0.8333, 0.8333, 0.533], ["C", 0.6667, 1.0, 0.533], ["C", 0.8333, 0.3333, 0.533], ["C", 0.0, 0.6667, 0.533], ["C", 0.0, 0.1667, 0.533], ["Si", 0.1667, 0.5, 0.4914], ["Si", 0.3333, 0.8333, 0.4914], ["Si", 0.1667, 1.0, 0.4914], ["Si", 0.3333, 0.3333, 0.4914], ["Si", 0.5, 0.6667, 0.4914], ["Si", 0.5, 0.1667, 0.4914], ["Si", 0.6667, 0.5, 0.4914], ["Si", 0.8333, 0.8333, 0.4914], ["Si", 0.6667, 1.0, 0.4914], ["Si", 0.8333, 0.3333, 0.4914], ["Si", 0.0, 0.6667, 0.4914], ["Si", 0.0, 0.1667, 0.4914], ["C", 0.1667, 0.6667, 0.4775], ["C", 0.3333, 0.0, 0.4775], ["C", 0.1667, 0.1667, 0.4775], ["C", 0.3333, 0.5, 0.4775], ["C", 0.5, 0.8333, 0.4775], ["C", 0.5, 0.3333, 0.4775], ["C", 0.6667, 0.6667, 0.4775], ["C", 0.8333, 0.0, 0.4775], ["C", 0.6667, 0.1667, 0.4775], ["C", 0.8333, 0.5, 0.4775], ["C", 0.0, 0.8333, 0.4775], ["C", 0.0, 0.3333, 0.4775], ["Si", 0.1667, 0.6667, 0.436], ["Si", 0.3333, 0.0, 0.436], ["Si", 0.1667, 0.1667, 0.436], ["Si", 0.3333, 0.5, 0.436], ["Si", 0.5, 0.8333, 0.436], ["Si", 0.5, 0.3333, 0.436], ["Si", 0.6667, 0.6667, 0.436], ["Si", 0.8333, 0.0, 0.436], ["Si", 0.6667, 0.1667, 0.436], ["Si", 0.8333, 0.5, 0.436], ["Si", 0.0, 0.8333, 0.436], ["Si", 0.0, 0.3333, 0.436], ["C", 1.0, 0.5, 0.4223], ["C", 0.1667, 0.8333, 0.4223], ["C", 0.0, 0.0, 0.4223], ["C", 0.1667, 0.3333, 0.4223], ["C", 0.3333, 0.6667, 0.4223], ["C", 0.3333, 0.1667, 0.4223], ["C", 0.5, 0.5, 0.4223], ["C", 0.6667, 0.8333, 0.4223], ["C", 0.5, 1.0, 0.4223], ["C", 0.6667, 0.3333, 0.4223], ["C", 0.8333, 0.6667, 0.4223], ["C", 0.8333, 0.1667, 0.4223], ["Si", 1.0, 0.5, 0.3807], ["Si", 0.1667, 0.8333, 0.3807], ["Si", 0.0, 0.0, 0.3807], ["Si", 0.1667, 0.3333, 0.3807], ["Si", 0.3333, 0.6667, 0.3807], ["Si", 0.3333, 0.1667, 0.3807], ["Si", 0.5, 0.5, 0.3807], ["Si", 0.6667, 0.8333, 0.3807], ["Si", 0.5, 1.0, 0.3807], ["Si", 0.6667, 0.3333, 0.3807], ["Si", 0.8333, 0.6667, 0.3807], ["Si", 0.8333, 0.1667, 0.3807], ["C", 0.1667, 0.6667, 0.3669], ["C", 0.3333, 0.0, 0.3669], ["C", 0.1667, 0.1667, 0.3669], ["C", 0.3333, 0.5, 0.3669], ["C", 0.5, 0.8333, 0.3669], ["C", 0.5, 0.3333, 0.3669], ["C", 0.6667, 0.6667, 0.3669], ["C", 0.8333, 0.0, 0.3669], ["C", 0.6667, 0.1667, 0.3669], ["C", 0.8333, 0.5, 0.3669], ["C", 0.0, 0.8333, 0.3669], ["C", 0.0, 0.3333, 0.3669], ["H", 0.1667, 0.6667, 0.3434], ["H", 0.3333, 0.0, 0.3434], ["H", 0.1667, 0.1667, 0.3434], ["H", 0.3333, 0.5, 0.3434], ["H", 0.5, 0.8333, 0.3434], ["H", 0.5, 0.3333, 0.3434], ["H", 0.6667, 0.6667, 0.3434], ["H", 0.8333, 0.0, 0.3434], ["H", 0.6667, 0.1667, 0.3434], ["H", 0.8333, 0.5, 0.3434], ["H", 0.0, 0.8333, 0.3434], ["H", 0.0, 0.3333, 0.3434], ["Si", 0.005, 0.5044, 0.999], ["Si", 0.1653, 0.8377, 0.9995], ["Si", 0.9978, 0.0004, 0.0019], ["Si", 0.1694, 0.3319, 0.999], ["Si", 0.3309, 0.6711, 0.0019], ["Si", 0.3356, 0.1714, 1.0], ["Si", 0.5025, 0.5034, 1.0], ["Si", 0.6608, 0.8289, 0.998], ["Si", 0.5039, 0.006, 0.9992], ["Si", 0.6691, 0.339, 0.001], ["Si", 0.8405, 0.6772, 0.9988], ["Si", 0.8335, 0.1694, 0.9999], ["C", 0.1649, 0.671, 0.0146], ["C", 0.3357, 0.0033, 0.0128], ["C", 0.1677, 0.1681, 0.0143], ["C", 0.3334, 0.5017, 0.0135], ["C", 0.5008, 0.8374, 0.0135], ["C", 0.5015, 0.3372, 0.0141], ["C", 0.6688, 0.6692, 0.0134], ["C", 0.8281, 0.9991, 0.013], ["C", 0.6685, 0.1708, 0.0146], ["C", 0.8377, 0.506, 0.0127], ["C", 0.0026, 0.8377, 0.0154], ["C", 0.003, 0.3352, 0.0128], ["Si", 0.1658, 0.6675, 0.0554], ["Si", 0.3337, 0.0004, 0.0547], ["Si", 0.1671, 0.1671, 0.0554], ["Si", 0.3331, 0.4998, 0.0551], ["Si", 0.5007, 0.8345, 0.055], ["Si", 0.5002, 0.3341, 0.0553], ["Si", 0.6673, 0.6674, 0.0548], ["Si", 0.8315, 0.9992, 0.0548], ["Si", 0.6669, 0.1671, 0.0554], ["Si", 0.8345, 0.5015, 0.0546], ["Si", 0.0004, 0.8336, 0.0557], ["Si", 0.0007, 0.3337, 0.0547], ["C", 0.1667, 0.5, 0.069], ["C", 0.3333, 0.8333, 0.069], ["C", 0.1667, 1.0, 0.069], ["C", 0.3333, 0.3333, 0.069], ["C", 0.5, 0.6667, 0.069], ["C", 0.5, 0.1667, 0.069], ["C", 0.6667, 0.5, 0.069], ["C", 0.8333, 0.8333, 0.069], ["C", 0.6667, 1.0, 0.069], ["C", 0.8333, 0.3333, 0.069], ["C", 0.0, 0.6667, 0.069], ["C", 0.0, 0.1667, 0.069], ["Si", 0.1667, 0.5, 0.1106], ["Si", 0.3333, 0.8333, 0.1106], ["Si", 0.1667, 1.0, 0.1106], ["Si", 0.3333, 0.3333, 0.1106], ["Si", 0.5, 0.6667, 0.1106], ["Si", 0.5, 0.1667, 0.1106], ["Si", 0.6667, 0.5, 0.1106], ["Si", 0.8333, 0.8333, 0.1106], ["Si", 0.6667, 1.0, 0.1106], ["Si", 0.8333, 0.3333, 0.1106], ["Si", 0.0, 0.6667, 0.1106], ["Si", 0.0, 0.1667, 0.1106], ["C", 0.1667, 0.6667, 0.1245], ["C", 0.3333, 0.0, 0.1245], ["C", 0.1667, 0.1667, 0.1245], ["C", 0.3333, 0.5, 0.1245], ["C", 0.5, 0.8333, 0.1245], ["C", 0.5, 0.3333, 0.1245], ["C", 0.6667, 0.6667, 0.1245], ["C", 0.8333, 0.0, 0.1245], ["C", 0.6667, 0.1667, 0.1245], ["C", 0.8333, 0.5, 0.1245], ["C", 0.0, 0.8333, 0.1245], ["C", 0.0, 0.3333, 0.1245], ["Si", 0.1667, 0.6667, 0.1659], ["Si", 0.3333, 0.0, 0.1659], ["Si", 0.1667, 0.1667, 0.1659], ["Si", 0.3333, 0.5, 0.1659], ["Si", 0.5, 0.8333, 0.1659], ["Si", 0.5, 0.3333, 0.1659], ["Si", 0.6667, 0.6667, 0.1659], ["Si", 0.8333, 0.0, 0.1659], ["Si", 0.6667, 0.1667, 0.1659], ["Si", 0.8333, 0.5, 0.1659], ["Si", 0.0, 0.8333, 0.1659], ["Si", 0.0, 0.3333, 0.1659], ["C", 1.0, 0.5, 0.1796], ["C", 0.1667, 0.8333, 0.1796], ["C", 0.0, 0.0, 0.1796], ["C", 0.1667, 0.3333, 0.1796], ["C", 0.3333, 0.6667, 0.1796], ["C", 0.3333, 0.1667, 0.1796], ["C", 0.5, 0.5, 0.1796], ["C", 0.6667, 0.8333, 0.1796], ["C", 0.5, 1.0, 0.1796], ["C", 0.6667, 0.3333, 0.1796], ["C", 0.8333, 0.6667, 0.1796], ["C", 0.8333, 0.1667, 0.1796], ["Si", 1.0, 0.5, 0.2212], ["Si", 0.1667, 0.8333, 0.2212], ["Si", 0.0, 0.0, 0.2212], ["Si", 0.1667, 0.3333, 0.2212], ["Si", 0.3333, 0.6667, 0.2212], ["Si", 0.3333, 0.1667, 0.2212], ["Si", 0.5, 0.5, 0.2212], ["Si", 0.6667, 0.8333, 0.2212], ["Si", 0.5, 1.0, 0.2212], ["Si", 0.6667, 0.3333, 0.2212], ["Si", 0.8333, 0.6667, 0.2212], ["Si", 0.8333, 0.1667, 0.2212], ["C", 0.1667, 0.6667, 0.2351], ["C", 0.3333, 0.0, 0.2351], ["C", 0.1667, 0.1667, 0.2351], ["C", 0.3333, 0.5, 0.2351], ["C", 0.5, 0.8333, 0.2351], ["C", 0.5, 0.3333, 0.2351], ["C", 0.6667, 0.6667, 0.2351], ["C", 0.8333, 0.0, 0.2351], ["C", 0.6667, 0.1667, 0.2351], ["C", 0.8333, 0.5, 0.2351], ["C", 0.0, 0.8333, 0.2351], ["C", 0.0, 0.3333, 0.2351], ["H", 0.1667, 0.6667, 0.2586], ["H", 0.3333, 0.0, 0.2586], ["H", 0.1667, 0.1667, 0.2586], ["H", 0.3333, 0.5, 0.2586], ["H", 0.5, 0.8333, 0.2586], ["H", 0.5, 0.3333, 0.2586], ["H", 0.6667, 0.6667, 0.2586], ["H", 0.8333, 0.0, 0.2586], ["H", 0.6667, 0.1667, 0.2586], ["H", 0.8333, 0.5, 0.2586], ["H", 0.0, 0.8333, 0.2586], ["H", 0.0, 0.3333, 0.2586], ["O", 0.7003, 0.2086, 0.6894], ["Ge", 0.002, 0.1446, 0.832], ["Ge", 0.277, 0.107, 0.8257], ["O", 0.6703, 0.3339, 0.9651], ["Ta", 0.534, 0.7493, 0.7107], ["O", 0.6868, 0.8505, 0.6371], ["O", 0.3158, 0.0644, 0.7901], ["O", 0.5829, 0.3964, 0.679], ["O", 0.6482, 0.2554, 0.8458], ["Ta", 0.1871, 0.5607, 0.9355], ["O", 0.5077, 0.4848, 0.7668], ["O", 0.1357, 0.0359, 0.9224], ["O", 0.3988, 0.5417, 0.7175], ["O", 0.0862, 0.1945, 0.8658], ["O", 0.9077, 0.7934, 0.7435], ["Ge", 0.7372, 0.0002, 0.6607], ["O", 0.3299, 0.0191, 0.8513], ["Ge", 0.0587, 0.1398, 0.6622], ["O", 0.1775, 0.6766, 0.905], ["O", 0.6675, 0.8457, 0.7408], ["O", 0.1401, 0.3, 0.6404], ["Ge", 0.7352, 0.0092, 0.8664], ["O", 0.3777, 0.7822, 0.7238], ["Ge", 0.2115, 0.7721, 0.7214], ["O", 0.499, 0.9639, 0.8081], ["O", 0.0103, 0.5171, 0.6376], ["O", 0.635, 0.8055, 0.9619], ["O", 0.9652, 0.5039, 0.8652], ["O", 0.1783, 0.1581, 0.6899], ["Ge", 0.9776, 0.7121, 0.7669], ["O", 0.5225, 0.0265, 0.9629], ["Ta", 0.7836, 0.3425, 0.8785], ["O", 0.0119, 0.9988, 0.6371], ["O", 0.5042, 0.5043, 0.9641], ["O", 0.8231, 0.9991, 0.8342], ["O", 0.4175, 0.102, 0.6944], ["Ge", 0.8007, 0.782, 0.8957], ["O", 0.786, 0.9398, 0.8957], ["O", 0.4975, 0.5168, 0.6369], ["O", 0.6007, 0.2779, 0.7914], ["O", 0.1775, 0.3224, 0.9625], ["Ge", 0.5689, 0.3678, 0.8473], ["Ge", 0.2732, 0.1005, 0.7116], ["O", 0.3463, 0.2381, 0.7382], ["Ge", 0.6754, 0.1861, 0.9498], ["O", 0.1028, 0.0694, 0.8171], ["Ge", 0.0101, 0.2432, 0.7678], ["Ge", 0.8252, 0.8837, 0.7592], ["O", 0.8826, 0.2687, 0.747], ["O", 0.8007, 0.6447, 0.6396], ["O", 0.9942, 0.999, 0.9665], ["O", 0.5191, 0.0394, 0.6382], ["Ta", 0.8123, 0.7016, 0.8191], ["O", 0.2528, 0.7385, 0.8424], ["Ge", 0.2223, 0.2028, 0.9401], ["Ge", 0.0221, 0.8712, 0.9448], ["O", 0.6367, 0.6488, 0.9093], ["Ge", 0.1841, 0.3488, 0.8874], ["O", 0.1841, 0.3697, 0.7567], ["Ge", 0.6328, 0.4269, 0.7702], ["Ge", 0.3527, 0.4047, 0.7429], ["O", 0.8956, 0.0697, 0.6827], ["Ge", 0.1575, 0.6715, 0.653], ["O", 0.6813, 0.3349, 0.634], ["O", 0.3859, 0.2895, 0.8373], ["O", 0.9469, 0.7803, 0.9108], ["O", 0.3419, 0.1866, 0.9643], ["O", 0.3139, 0.6711, 0.6395], ["O", 0.831, 0.1982, 0.868], ["O", 0.1546, 0.8425, 0.9636], ["O", 0.6678, 0.4412, 0.8798], ["O", 0.8232, 0.1744, 0.9637], ["Ge", 0.489, 0.0896, 0.7854], ["O", 0.3729, 0.1854, 0.6378], ["O", 0.03, 0.5112, 0.9632], ["O", 0.1895, 0.9246, 0.7266], ["O", 0.3722, 0.5915, 0.9216], ["O", 0.1255, 0.6687, 0.6903], ["O", 0.6853, 0.3866, 0.7357], ["O", 0.3003, 0.315, 0.9085], ["O", 0.0068, 0.7751, 0.8037], ["Ta", 0.536, 0.2088, 0.6615], ["O", 0.0795, 0.3852, 0.9125], ["O", 0.3191, 0.6755, 0.9668], ["O", 0.593, 0.9133, 0.6855], ["O", 0.2364, 0.4951, 0.8629], ["O", 0.5504, 0.0754, 0.75], ["O", 0.1674, 0.8275, 0.6376], ["O", 0.5446, 0.9237, 0.8659], ["O", 0.0943, 0.6651, 0.7508], ["O", 0.7565, 0.8015, 0.7937], ["O", 0.8078, 0.5652, 0.7813], ["Ge", 0.1576, 0.6046, 0.869], ["O", 0.9596, 0.0638, 0.7592], ["O", 0.8624, 0.7088, 0.964], ["Ta", 0.7065, 0.2267, 0.7291], ["Ge", 0.5371, 0.646, 0.9399], ["O", 0.6424, 0.5191, 0.8231], ["O", 0.8261, 0.7564, 0.8575], ["O", 0.8154, 0.1516, 0.6366], ["Ge", 0.4076, 0.9114, 0.8428], ["Ge", 0.6401, 0.5626, 0.6617], ["O", 0.6428, 0.6864, 0.6876], ["O", 0.6994, 0.2321, 0.913], ["O", 0.9998, 0.2661, 0.8055]]}, "structure_after_r2scan": {"lattice_angstrom": [[9.228, 5.328, 0.0], [-9.228, 5.328, 0.0], [0.0, 0.0, 45.524]], "sites_fractional": [["Si", 0.9986, 0.4982, 0.6004], ["Si", 0.1658, 0.8319, 0.6017], ["Si", 0.0016, 0.9976, 0.6013], ["Si", 0.1623, 0.3256, 0.6039], ["Si", 0.3309, 0.6657, 0.6027], ["Si", 0.3394, 0.1687, 0.6017], ["Si", 0.4986, 0.5009, 0.6013], ["Si", 0.6695, 0.8418, 0.6039], ["Si", 0.5021, 0.0035, 0.6019], ["Si", 0.6705, 0.3335, 0.5985], ["Si", 0.8264, 0.6611, 0.6034], ["Si", 0.8323, 0.1657, 0.6004], ["C", 0.1668, 0.6664, 0.5875], ["C", 0.3329, 0.9993, 0.5885], ["C", 0.1696, 0.1656, 0.5886], ["C", 0.3288, 0.4968, 0.5897], ["C", 0.4993, 0.8335, 0.5897], ["C", 0.5019, 0.3358, 0.5873], ["C", 0.6657, 0.6706, 0.5893], ["C", 0.8357, 0.0001, 0.5878], ["C", 0.6668, 0.1651, 0.5863], ["C", 0.8346, 0.5019, 0.5872], ["C", 0.9965, 0.8282, 0.5892], ["C", 0.0007, 0.3321, 0.5883], ["Si", 0.1669, 0.6668, 0.5465], ["Si", 0.3332, 0.9997, 0.5468], ["Si", 0.1675, 0.1668, 0.5469], ["Si", 0.3317, 0.499, 0.5473], ["Si", 0.4999, 0.8332, 0.5473], ["Si", 0.4999, 0.3337, 0.5462], ["Si", 0.6669, 0.6682, 0.5472], ["Si", 0.8334, 0.9994, 0.5466], ["Si", 0.6665, 0.1659, 0.5458], ["Si", 0.8339, 0.501, 0.5462], ["Si", 0.9987, 0.8316, 0.5471], ["Si", 0.0005, 0.333, 0.5467], ["C", 0.1667, 0.5, 0.533], ["C", 0.3333, 0.8333, 0.533], ["C", 0.1667, 1.0, 0.533], ["C", 0.3333, 0.3333, 0.533], ["C", 0.5, 0.6667, 0.533], ["C", 0.5, 0.1667, 0.533], ["C", 0.6667, 0.5, 0.533], ["C", 0.8333, 0.8333, 0.533], ["C", 0.6667, 1.0, 0.533], ["C", 0.8333, 0.3333, 0.533], ["C", 0.0, 0.6667, 0.533], ["C", 0.0, 0.1667, 0.533], ["Si", 0.1667, 0.5, 0.4914], ["Si", 0.3333, 0.8333, 0.4914], ["Si", 0.1667, 1.0, 0.4914], ["Si", 0.3333, 0.3333, 0.4914], ["Si", 0.5, 0.6667, 0.4914], ["Si", 0.5, 0.1667, 0.4914], ["Si", 0.6667, 0.5, 0.4914], ["Si", 0.8333, 0.8333, 0.4914], ["Si", 0.6667, 1.0, 0.4914], ["Si", 0.8333, 0.3333, 0.4914], ["Si", 0.0, 0.6667, 0.4914], ["Si", 0.0, 0.1667, 0.4914], ["C", 0.1667, 0.6667, 0.4775], ["C", 0.3333, 0.0, 0.4775], ["C", 0.1667, 0.1667, 0.4775], ["C", 0.3333, 0.5, 0.4775], ["C", 0.5, 0.8333, 0.4775], ["C", 0.5, 0.3333, 0.4775], ["C", 0.6667, 0.6667, 0.4775], ["C", 0.8333, 0.0, 0.4775], ["C", 0.6667, 0.1667, 0.4775], ["C", 0.8333, 0.5, 0.4775], ["C", 0.0, 0.8333, 0.4775], ["C", 0.0, 0.3333, 0.4775], ["Si", 0.1667, 0.6667, 0.436], ["Si", 0.3333, 0.0, 0.436], ["Si", 0.1667, 0.1667, 0.436], ["Si", 0.3333, 0.5, 0.436], ["Si", 0.5, 0.8333, 0.436], ["Si", 0.5, 0.3333, 0.436], ["Si", 0.6667, 0.6667, 0.436], ["Si", 0.8333, 0.0, 0.436], ["Si", 0.6667, 0.1667, 0.436], ["Si", 0.8333, 0.5, 0.436], ["Si", 0.0, 0.8333, 0.436], ["Si", 0.0, 0.3333, 0.436], ["C", 1.0, 0.5, 0.4223], ["C", 0.1667, 0.8333, 0.4223], ["C", 0.0, 0.0, 0.4223], ["C", 0.1667, 0.3333, 0.4223], ["C", 0.3333, 0.6667, 0.4223], ["C", 0.3333, 0.1667, 0.4223], ["C", 0.5, 0.5, 0.4223], ["C", 0.6667, 0.8333, 0.4223], ["C", 0.5, 1.0, 0.4223], ["C", 0.6667, 0.3333, 0.4223], ["C", 0.8333, 0.6667, 0.4223], ["C", 0.8333, 0.1667, 0.4223], ["Si", 1.0, 0.5, 0.3807], ["Si", 0.1667, 0.8333, 0.3807], ["Si", 0.0, 0.0, 0.3807], ["Si", 0.1667, 0.3333, 0.3807], ["Si", 0.3333, 0.6667, 0.3807], ["Si", 0.3333, 0.1667, 0.3807], ["Si", 0.5, 0.5, 0.3807], ["Si", 0.6667, 0.8333, 0.3807], ["Si", 0.5, 1.0, 0.3807], ["Si", 0.6667, 0.3333, 0.3807], ["Si", 0.8333, 0.6667, 0.3807], ["Si", 0.8333, 0.1667, 0.3807], ["C", 0.1667, 0.6667, 0.3669], ["C", 0.3333, 0.0, 0.3669], ["C", 0.1667, 0.1667, 0.3669], ["C", 0.3333, 0.5, 0.3669], ["C", 0.5, 0.8333, 0.3669], ["C", 0.5, 0.3333, 0.3669], ["C", 0.6667, 0.6667, 0.3669], ["C", 0.8333, 0.0, 0.3669], ["C", 0.6667, 0.1667, 0.3669], ["C", 0.8333, 0.5, 0.3669], ["C", 0.0, 0.8333, 0.3669], ["C", 0.0, 0.3333, 0.3669], ["H", 0.1667, 0.6667, 0.3434], ["H", 0.3333, 0.0, 0.3434], ["H", 0.1667, 0.1667, 0.3434], ["H", 0.3333, 0.5, 0.3434], ["H", 0.5, 0.8333, 0.3434], ["H", 0.5, 0.3333, 0.3434], ["H", 0.6667, 0.6667, 0.3434], ["H", 0.8333, 0.0, 0.3434], ["H", 0.6667, 0.1667, 0.3434], ["H", 0.8333, 0.5, 0.3434], ["H", 0.0, 0.8333, 0.3434], ["H", 0.0, 0.3333, 0.3434], ["Si", 0.0025, 0.5002, 0.9996], ["Si", 0.1636, 0.8323, 0.0], ["Si", 0.0008, 0.0019, 0.0017], ["Si", 0.1673, 0.3315, 0.9998], ["Si", 0.3282, 0.6649, 0.0015], ["Si", 0.3328, 0.1678, 0.0003], ["Si", 0.5004, 0.4986, 0.0007], ["Si", 0.6572, 0.8236, 0.9975], ["Si", 0.5, 0.0013, 0.9999], ["Si", 0.6673, 0.3358, 0.0009], ["Si", 0.8376, 0.6761, 0.9994], ["Si", 0.8319, 0.1657, 0.0004], ["C", 0.1639, 0.6671, 0.0145], ["C", 0.3327, 0.9998, 0.013], ["C", 0.167, 0.1679, 0.0146], ["C", 0.3327, 0.4988, 0.014], ["C", 0.498, 0.8331, 0.013], ["C", 0.4998, 0.3328, 0.0141], ["C", 0.6665, 0.6662, 0.0136], ["C", 0.8279, 0.9953, 0.0121], ["C", 0.6666, 0.1675, 0.0146], ["C", 0.8358, 0.5045, 0.0123], ["C", 0.0016, 0.8368, 0.015], ["C", 0.0002, 0.332, 0.0134], ["Si", 0.1657, 0.6667, 0.0555], ["Si", 0.3331, 0.9997, 0.0549], ["Si", 0.1669, 0.1672, 0.0556], ["Si", 0.3329, 0.4993, 0.0553], ["Si", 0.5, 0.8335, 0.0549], ["Si", 0.4999, 0.3331, 0.0554], ["Si", 0.6669, 0.667, 0.055], ["Si", 0.8314, 0.9982, 0.0546], ["Si", 0.6665, 0.1667, 0.0555], ["Si", 0.8342, 0.5013, 0.0547], ["Si", 0.0003, 0.8337, 0.0557], ["Si", 0.0002, 0.3331, 0.0551], ["C", 0.1667, 0.5, 0.069], ["C", 0.3333, 0.8333, 0.069], ["C", 0.1667, 1.0, 0.069], ["C", 0.3333, 0.3333, 0.069], ["C", 0.5, 0.6667, 0.069], ["C", 0.5, 0.1667, 0.069], ["C", 0.6667, 0.5, 0.069], ["C", 0.8333, 0.8333, 0.069], ["C", 0.6667, 1.0, 0.069], ["C", 0.8333, 0.3333, 0.069], ["C", 0.0, 0.6667, 0.069], ["C", 0.0, 0.1667, 0.069], ["Si", 0.1667, 0.5, 0.1106], ["Si", 0.3333, 0.8333, 0.1106], ["Si", 0.1667, 1.0, 0.1106], ["Si", 0.3333, 0.3333, 0.1106], ["Si", 0.5, 0.6667, 0.1106], ["Si", 0.5, 0.1667, 0.1106], ["Si", 0.6667, 0.5, 0.1106], ["Si", 0.8333, 0.8333, 0.1106], ["Si", 0.6667, 1.0, 0.1106], ["Si", 0.8333, 0.3333, 0.1106], ["Si", 0.0, 0.6667, 0.1106], ["Si", 0.0, 0.1667, 0.1106], ["C", 0.1667, 0.6667, 0.1245], ["C", 0.3333, 0.0, 0.1245], ["C", 0.1667, 0.1667, 0.1245], ["C", 0.3333, 0.5, 0.1245], ["C", 0.5, 0.8333, 0.1245], ["C", 0.5, 0.3333, 0.1245], ["C", 0.6667, 0.6667, 0.1245], ["C", 0.8333, 0.0, 0.1245], ["C", 0.6667, 0.1667, 0.1245], ["C", 0.8333, 0.5, 0.1245], ["C", 0.0, 0.8333, 0.1245], ["C", 0.0, 0.3333, 0.1245], ["Si", 0.1667, 0.6667, 0.1659], ["Si", 0.3333, 0.0, 0.1659], ["Si", 0.1667, 0.1667, 0.1659], ["Si", 0.3333, 0.5, 0.1659], ["Si", 0.5, 0.8333, 0.1659], ["Si", 0.5, 0.3333, 0.1659], ["Si", 0.6667, 0.6667, 0.1659], ["Si", 0.8333, 0.0, 0.1659], ["Si", 0.6667, 0.1667, 0.1659], ["Si", 0.8333, 0.5, 0.1659], ["Si", 0.0, 0.8333, 0.1659], ["Si", 0.0, 0.3333, 0.1659], ["C", 1.0, 0.5, 0.1796], ["C", 0.1667, 0.8333, 0.1796], ["C", 0.0, 0.0, 0.1796], ["C", 0.1667, 0.3333, 0.1796], ["C", 0.3333, 0.6667, 0.1796], ["C", 0.3333, 0.1667, 0.1796], ["C", 0.5, 0.5, 0.1796], ["C", 0.6667, 0.8333, 0.1796], ["C", 0.5, 1.0, 0.1796], ["C", 0.6667, 0.3333, 0.1796], ["C", 0.8333, 0.6667, 0.1796], ["C", 0.8333, 0.1667, 0.1796], ["Si", 1.0, 0.5, 0.2212], ["Si", 0.1667, 0.8333, 0.2212], ["Si", 0.0, 0.0, 0.2212], ["Si", 0.1667, 0.3333, 0.2212], ["Si", 0.3333, 0.6667, 0.2212], ["Si", 0.3333, 0.1667, 0.2212], ["Si", 0.5, 0.5, 0.2212], ["Si", 0.6667, 0.8333, 0.2212], ["Si", 0.5, 1.0, 0.2212], ["Si", 0.6667, 0.3333, 0.2212], ["Si", 0.8333, 0.6667, 0.2212], ["Si", 0.8333, 0.1667, 0.2212], ["C", 0.1667, 0.6667, 0.2351], ["C", 0.3333, 0.0, 0.2351], ["C", 0.1667, 0.1667, 0.2351], ["C", 0.3333, 0.5, 0.2351], ["C", 0.5, 0.8333, 0.2351], ["C", 0.5, 0.3333, 0.2351], ["C", 0.6667, 0.6667, 0.2351], ["C", 0.8333, 0.0, 0.2351], ["C", 0.6667, 0.1667, 0.2351], ["C", 0.8333, 0.5, 0.2351], ["C", 0.0, 0.8333, 0.2351], ["C", 0.0, 0.3333, 0.2351], ["H", 0.1667, 0.6667, 0.2586], ["H", 0.3333, 0.0, 0.2586], ["H", 0.1667, 0.1667, 0.2586], ["H", 0.3333, 0.5, 0.2586], ["H", 0.5, 0.8333, 0.2586], ["H", 0.5, 0.3333, 0.2586], ["H", 0.6667, 0.6667, 0.2586], ["H", 0.8333, 0.0, 0.2586], ["H", 0.6667, 0.1667, 0.2586], ["H", 0.8333, 0.5, 0.2586], ["H", 0.0, 0.8333, 0.2586], ["H", 0.0, 0.3333, 0.2586], ["O", 0.697, 0.1703, 0.6822], ["Ge", 0.9846, 0.0853, 0.8299], ["Ge", 0.2566, 0.0444, 0.8242], ["O", 0.669, 0.3269, 0.9649], ["Ta", 0.5321, 0.7172, 0.7123], ["O", 0.6765, 0.87, 0.64], ["O", 0.292, 0.9936, 0.7893], ["O", 0.5858, 0.386, 0.6806], ["O", 0.6281, 0.1993, 0.8454], ["Ta", 0.1746, 0.5124, 0.9374], ["O", 0.5095, 0.4247, 0.7648], ["O", 0.1285, 0.0018, 0.9209], ["O", 0.4061, 0.5136, 0.7217], ["O", 0.0649, 0.1441, 0.8638], ["O", 0.8953, 0.723, 0.7436], ["Ge", 0.7411, 0.0292, 0.6633], ["O", 0.3191, 0.9722, 0.8513], ["Ge", 0.0643, 0.1374, 0.6615], ["O", 0.157, 0.6248, 0.9061], ["O", 0.6547, 0.7814, 0.7448], ["O", 0.1496, 0.2993, 0.6403], ["Ge", 0.7213, 0.967, 0.8656], ["O", 0.368, 0.7455, 0.7176], ["Ge", 0.2006, 0.7347, 0.719], ["O", 0.4796, 0.9026, 0.809], ["O", 0.0046, 0.5065, 0.6364], ["O", 0.6273, 0.7936, 0.9613], ["O", 0.9413, 0.4673, 0.8642], ["O", 0.1839, 0.1375, 0.6881], ["Ge", 0.9625, 0.6371, 0.7665], ["O", 0.5159, 0.0185, 0.9636], ["Ta", 0.764, 0.2998, 0.8781], ["O", 0.0118, 0.9936, 0.6371], ["O", 0.5035, 0.4938, 0.965], ["O", 0.7999, 0.9551, 0.8322], ["O", 0.4264, 0.0805, 0.6942], ["Ge", 0.7935, 0.7417, 0.8954], ["O", 0.7867, 0.9034, 0.8934], ["O", 0.4951, 0.5031, 0.6372], ["O", 0.5739, 0.2094, 0.7907], ["O", 0.1696, 0.3233, 0.9627], ["Ge", 0.5432, 0.3056, 0.8449], ["Ge", 0.269, 0.0655, 0.7089], ["O", 0.335, 0.1889, 0.738], ["Ge", 0.6698, 0.1753, 0.9509], ["O", 0.0758, 0.993, 0.8185], ["Ge", 0.9976, 0.1744, 0.7636], ["Ge", 0.8207, 0.8192, 0.7598], ["O", 0.8512, 0.1727, 0.7439], ["O", 0.8024, 0.6407, 0.6398], ["O", 0.0189, 0.0119, 0.9654], ["O", 0.5196, 0.032, 0.6377], ["Ta", 0.8053, 0.6356, 0.8202], ["O", 0.2353, 0.6908, 0.844], ["Ge", 0.1897, 0.1622, 0.942], ["Ge", 0.0185, 0.8473, 0.9438], ["O", 0.6289, 0.6193, 0.9102], ["Ge", 0.1443, 0.2946, 0.8871], ["O", 0.1682, 0.3115, 0.752], ["Ge", 0.6225, 0.3494, 0.7656], ["Ge", 0.3486, 0.3582, 0.7429], ["O", 0.9086, 0.0847, 0.6827], ["Ge", 0.1517, 0.6582, 0.6516], ["O", 0.6768, 0.3326, 0.634], ["O", 0.3629, 0.231, 0.8334], ["O", 0.9399, 0.7415, 0.9107], ["O", 0.3294, 0.1765, 0.9645], ["O", 0.3116, 0.6632, 0.6393], ["O", 0.8127, 0.1552, 0.8688], ["O", 0.1485, 0.8249, 0.9641], ["O", 0.6361, 0.3846, 0.8779], ["O", 0.8197, 0.1667, 0.9642], ["Ge", 0.4675, 0.0217, 0.7846], ["O", 0.372, 0.1774, 0.6377], ["O", 0.0247, 0.4963, 0.9637], ["O", 0.182, 0.8885, 0.7225], ["O", 0.3648, 0.5653, 0.9216], ["O", 0.108, 0.635, 0.6885], ["O", 0.6634, 0.284, 0.7334], ["O", 0.2632, 0.2739, 0.9099], ["O", 0.9936, 0.6924, 0.8038], ["Ta", 0.5333, 0.1993, 0.6604], ["O", 0.0465, 0.3396, 0.912], ["O", 0.3102, 0.6492, 0.9663], ["O", 0.635, 0.9303, 0.6982], ["O", 0.201, 0.4401, 0.8624], ["O", 0.526, 0.9969, 0.75], ["O", 0.1652, 0.8189, 0.638], ["O", 0.531, 0.8763, 0.8672], ["O", 0.1018, 0.6272, 0.7496], ["O", 0.7621, 0.7454, 0.7951], ["O", 0.7963, 0.4837, 0.778], ["Ge", 0.1337, 0.5574, 0.8703], ["O", 0.9608, 0.9967, 0.7572], ["O", 0.8559, 0.7148, 0.9643], ["Ta", 0.6775, 0.1196, 0.7235], ["Ge", 0.5302, 0.6296, 0.9402], ["O", 0.6329, 0.4587, 0.8215], ["O", 0.8141, 0.7032, 0.8573], ["O", 0.8322, 0.164, 0.6358], ["Ge", 0.3926, 0.8597, 0.8439], ["Ge", 0.6406, 0.5458, 0.6605], ["O", 0.6337, 0.6706, 0.6855], ["O", 0.6881, 0.2055, 0.9136], ["O", 0.9945, 0.203, 0.8013]]}, "definitions": "The barrier for holes is the channel's valence edge less the insulator's, and that for electrons is the insulator's conduction edge less the channel's. By our own rule, the glass's valence edge passes over one filled level for every 20 anions, which in oxides usually puts it 0.2 to 0.7 eV under the highest, and with nitrogen can put it further. Its conduction edge passes over up to as many empty levels that are spread over fewer than ten atoms.", "run_times": ["r²SCAN and HSE06 on the channel's crystal (8 atoms): 8 s on 16 vCPUs (Intel Xeon).", "melt, quench and vibrations of the glass with PET-MAD, 6 runs (124 atoms): 3,157 to 3,277 s each on 4 vCPUs (AMD EPYC).", "r²SCAN relaxation of the glass in the DFT code, 6 runs (124 atoms): 224 to 612 s each on 16 vCPUs (AMD EPYC).", "levels of the glass in the DFT code, once with HSE06 and twice with dielectric-dependent PBE0, 6 runs (124 atoms): 519 to 824 s each on 16 vCPUs (AMD EPYC).", "melt and quench of the insulator on the channel with PET-MAD, 10 runs (273 atoms): 649 to 1,565 s each on 16 vCPUs (AMD EPYC, Intel Xeon).", "r²SCAN relaxation of the stack in the DFT code, 10 runs (369 atoms): 189 to 391 s each on 16 vCPUs (AMD EPYC, Intel Xeon)."]}